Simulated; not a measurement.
{"formula": "Mg2In6Sn", "space_group": "C2/m", "property": "electric field gradients and quadrupole couplings", "method": {"name": "r²SCAN", "program": "dft", "known_error": "In our tests on 74 crystals, 83 quadrupole couplings of various elements lay typically 10% from the measured ones, and within 25% four times in five, though small ones can be far off."}, "notes": ["The gradients are for atoms at rest. Vzz is the tensor's principal value of largest size. A coupling is the size of eQVzz/h, for the isotope's tabulated quadrupole moment Q (Stone, IAEA, INDC(NDS)-0833, 2021). A site's number counts its element's sites in the structure's order.", "Spin–orbit coupling is left out, which can move the gradients at and beside In and Sn. In our tests it moved some heavy elements' by next to nothing, and Bi's in Bi₂Se₃ by over half."], "caution": "Some of these results are doubtful; see the notes after them.", "structure": {"cell": {"a": 14.317, "b": 3.281, "c": 11.174, "beta": 118.61}, "sites": [["Mg", "4i", 0.3808, 0, 0.7454], ["In", "4i", 0.0348, 0, 0.6752], ["In", "4i", 0.2448, 0, 0.1162], ["In", "4i", 0.3242, 0, 0.4395], ["Sn", "2a", 0, 0, 0]], "relaxed_in": "r²SCAN", "starting_structure": "a calculated one from the Alexandria database"}, "values": {"sites": {"Mg": {"Vzz_1e21_V_per_m2": 0.46, "asymmetry": 0.76, "isotope": "25Mg", "quadrupole_coupling_size_MHz": 2.21, "highest_NQR_line_MHz": 0.607}, "In1": {"Vzz_1e21_V_per_m2": 5.56, "asymmetry": 0.57, "Vzz_axis": "at 83° to its shortest bond (to Mg)", "isotope": "115In", "quadrupole_coupling_size_MHz": 104, "highest_NQR_line_MHz": 16.8}, "In2": {"Vzz_1e21_V_per_m2": 2.43, "asymmetry": 0.52, "Vzz_axis": "at 24° to its shortest bond (to Sn)", "isotope": "115In", "quadrupole_coupling_size_MHz": 45.4, "highest_NQR_line_MHz": 7.4}, "In3": {"Vzz_1e21_V_per_m2": -5.78, "asymmetry": 0.27, "Vzz_axis": "at 42° to its shortest bond (to Mg)", "isotope": "115In", "quadrupole_coupling_size_MHz": 108, "highest_NQR_line_MHz": 17.9}, "Sn": {"Vzz_1e21_V_per_m2": -9.5, "asymmetry": 0.22}}}, "ground_state": {"method": "r²SCAN", "program": "dft", "energy_above_hull_meV_per_atom": 68, "magnetic_order": "none"}, "notes_on_the_results": {"notes": ["By Löwdin's projections, In1's p orbital along the axis of Vzz holds 0.54 electrons, and the two across it 0.68 each on average; In2's p orbital along the axis of Vzz holds 0.58 electrons, and the two across it 0.67 each on average; In3's p orbital along the axis of Vzz holds 0.81 electrons, and the two across it 0.63 each on average. These counts move charge from anions to cations, so they compare only between sites with like neighbours, and to about 0.03 electron. In our tests an imbalance of under 0.2 electron followed the gradient poorly.", "At Mg and Sn, a coarser mesh of k-points may change the gradient by up to a quarter, or by 0.04 × 10²¹ V/m² where it is small.", "The remaining notes are on the crystal's structure and ground state.", "Another structure of this formula, one from Alexandria in space group P-1, lies 27 meV per atom below the crystal."]}, "run_times": {"this_property": ["r²SCAN single point with electric field gradients, 2 runs (9 atoms): 21 s (900 k-points) and 32 s (1,800 k-points) on 16 vCPUs (Intel Xeon).", "r²SCAN single point (9 atoms, 432 k-points): 9 s on 16 vCPUs (AMD EPYC).", "Together these used 17 vCPU-minutes."]}}